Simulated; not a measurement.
{"subject": "a clean grain boundary", "material": "Cu (fcc)", "boundary": "Σ5 (430)/(100)[001] asymmetric tilt boundary", "method": "Plane-wave PAW DFT in our DFT code, at 0 K, without vibrations or spin–orbit coupling. The cell is a periodic bicrystal of 140 atoms, with two equivalent boundaries about 13 Å apart. r²SCAN relaxed its atoms (to 0.01 eV/Å, from a shaken start in place of the program's test for saddles) and its third vector, with the other two held at r²SCAN's bulk lattice. The boundary's energy is the bicrystal's excess over the perfect crystal, on the same k-points in the plane. The work of separation is the energy to part one boundary into two faces in the same repeat, so it has no plastic work and no larger reconstruction. The faces are as the cut leaves them, and may keep part of the boundary. r²SCAN relaxed the faces on a coarser mesh, and their energy is on the bicrystal's. The values in PBEsol and RPBE are single points on r²SCAN's structures, scaled evenly to each method's own bulk volume. The bicrystal's mesh has 52 k-points, a Gaussian smearing of 0.15 eV is extrapolated to none, and the smooth cutoff's middle is 450 eV in r²SCAN, 450 eV in PBEsol and 450 eV in RPBE. The search for lower electronic states was on for these energies.", "search": "Potentials only proposed the structures. 1,860 trials, many with annealing, varied the grains' slide and the boundary's number of atoms, in repeats of up to 2 coincidence cells. Most ran on the learned potential NEP89, and the learned potential PET-MAD ranked the best. The first two searches, which were independent, ended on the same energy. r²SCAN relaxed 5 candidates, and this is the lowest that ended soundly, or the simplest within 0.003 J/m² plus 0.7% of it. The cut is the weakest that the potential found among 111 flat and wavy ones, with the two weakest compared in r²SCAN.", "lab_check": "This sort missed its lab check, of clean boundaries in metals. The median of three of our higher-energy boundaries stood for a polycrystal. The energies were measured hot, and ours are at 0 K. Works of separation are unchecked.", "our_tests": "These are of samples from all our crystals. Of 62 boundaries searched again, about three times as long and from other seeds, 4 fell by 3 to 5% in energy and no other by over 1%. In 30, grains 1.7 times as thick changed the energy by 1.3% on average (at most 6.5%), and the excess volume by 0.03 Å (10% of its mean). Relaxing 13 again, with no symmetry and the program's own tolerances and test for saddles, left 12 within 0.5%, while one grain of the other transformed. On six, VASP's r²SCAN was within 3% of our DFT code's in the work of separation, and in the energy within 4%, or 0.003 J/m² for a twin of 0.02.", "geometry": {"disorientation_deg": 36.9, "lower_grain's_directions": {"x": "[001]", "y": "[3-40]"}, "r²SCAN_lattice_constants_A": [3.576, 3.576, 3.576], "in_series": ["the misorientation of the (310) twin, on other planes through [001], at 18.4° (the plane's inclination to (310))"]}, "boundary_energy_J_m2": {"r²SCAN": 1.014, "PBEsol": 1.058, "RPBE": 0.82}, "work_of_separation_J_m2": {"r²SCAN": 2.79, "PBEsol": 2.94, "RPBE": 1.95}, "agreement": "The methods agree on the sign of the boundary's energy, and span 23% of r²SCAN's value. The methods agree on the sign of the work of separation, and span 35% of r²SCAN's value.", "r²SCAN_form": {"about": "A bond joins atoms within 3.05 Å. An atom is disturbed if its nearest shells, of twelve or more atoms, lie, as a root mean square, over a tenth of the shortest bond from their places in either grain. A hole's radius is the distance from its middle to the nearest nucleus. Counts are for one boundary.", "excess_volume_A3_per_A2": 0.31, "repeat_in_coincidence_cells": 2, "repeat's_area_A2": 63.9, "the_boundary's_plane_is": "no mirror or glide plane", "disturbed_atoms_per_nm2": 40.7, "net_bonds_missing_per_nm2": 21.9, "bonds_cut_in_separation_per_nm2": 46.9, "shortest_distances_A": {"bicrystal": {"Cu–Cu": 2.32}, "bulk": {"Cu–Cu": 2.53}}, "roomiest_hole's_radius_A": {"bicrystal": 1.98, "bulk": 1.79}}, "r²SCAN_sites": {"about": "The 12 most disturbed of the boundary's unlike sites, and then the bulk's.", "columns": ["element", "height_over_the_boundary_A", "in_each_repeat", "bonds", "shortest_bond_A", "mean_bond_A", "voronoi_volume_A3", "bader_charge_e"], "rows": [["Cu", 0.15, 1, 10, 2.37, 2.49, 11.5, -0.1], ["Cu", 0.15, 1, 10, 2.37, 2.47, 11.4, -0.1], ["Cu", 0.11, 1, 10, 2.32, 2.5, 12.0, -0.04], ["Cu", 0.12, 1, 10, 2.32, 2.5, 12.0, -0.04], ["Cu", -0.1, 1, 11, 2.37, 2.58, 12.6, 0.01], ["Cu", -0.11, 1, 11, 2.42, 2.59, 12.8, 0.02], ["Cu", -0.67, 1, 10, 2.39, 2.45, 11.2, -0.07], ["Cu", -0.56, 1, 13, 2.49, 2.69, 13.4, 0.08], ["Cu", 1.98, 1, 10, 2.37, 2.45, 11.5, -0.05], ["Cu", -1.97, 1, 11, 2.38, 2.5, 11.5, -0.03], ["Cu", -1.97, 1, 11, 2.38, 2.51, 11.6, -0.03], ["Cu", 1.92, 1, 10, 2.37, 2.47, 11.8, -0.04], ["Cu", "bulk", null, 12, 2.53, 2.53, 11.4, 0.0]]}, "r²SCAN_other_forms": [{"repeat_in_coincidence_cells": 1, "boundary_energy_J_m2": 1.046, "excess_volume_A3_per_A2": 0.29}, {"repeat_in_coincidence_cells": 2, "boundary_energy_J_m2": 1.064, "excess_volume_A3_per_A2": 0.29}], "r²SCAN_structure": {"about": "The relaxed bicrystal, in Cartesian Å. One boundary lies at z = 12.82, and the other at about 0.", "cell": [[7.151, 0.0, 0.0], [1.788, 8.939, 0.0], [-3.562, 0.932, 25.641]], "atoms": ["Cu 2.67 8.89 0.30", "Cu 4.48 0.12 0.36", "Cu 6.25 6.62 0.41", "Cu 4.45 2.71 0.79", "Cu 0.91 2.71 0.83", "Cu 4.50 5.15 1.37", "Cu 0.86 5.16 1.38", "Cu 4.48 7.73 1.71", "Cu 8.03 7.72 1.71", "Cu 6.27 1.24 1.96", "Cu 2.67 1.24 1.97", "Cu 2.68 3.74 2.31", "Cu 6.25 3.71 2.33", "Cu 2.68 6.26 2.67", "Cu 6.26 6.25 2.81", "Cu 2.68 8.77 3.04", "Cu 6.26 8.78 3.05", "Cu 4.47 2.32 3.38", "Cu 0.90 2.32 3.39", "Cu 4.46 4.81 3.81", "Cu 0.90 4.82 3.81", "Cu 0.91 7.33 4.17", "Cu 4.45 7.33 4.17", "Cu 6.26 0.90 4.47", "Cu 2.68 0.89 4.48", "Cu 2.68 3.39 4.83", "Cu 6.26 3.39 4.84", "Cu 2.68 5.90 5.22", "Cu 6.26 5.90 5.25", "Cu 6.26 8.40 5.57", "Cu 2.68 8.41 5.58", "Cu 4.47 1.97 5.90", "Cu 0.89 1.97 5.90", "Cu 4.47 4.47 6.28", "Cu 0.89 4.47 6.28", "Cu 0.90 6.97 6.67", "Cu 4.47 6.97 6.67", "Cu -0.90 0.53 6.99", "Cu 2.68 0.54 6.99", "Cu 2.68 3.04 7.31", "Cu 6.26 3.04 7.35", "Cu 2.68 5.55 7.73", "Cu 6.26 5.55 7.74", "Cu 6.26 8.05 8.09", "Cu 2.68 8.04 8.09", "Cu 0.88 1.61 8.39", "Cu 4.48 1.61 8.39", "Cu 0.88 4.12 8.76", "Cu 4.48 4.12 8.76", "Cu 0.89 6.61 9.18", "Cu 4.47 6.62 9.19", "Cu 4.47 9.10 9.51", "Cu 0.90 9.11 9.52", "Cu 2.68 2.69 9.75", "Cu -0.89 2.67 9.89", "Cu 2.69 5.23 10.23", "Cu 6.26 5.20 10.25", "Cu 6.27 7.70 10.60", "Cu 2.67 7.70 10.60", "Cu 0.91 1.22 10.85", "Cu 4.46 1.21 10.85", "Cu 0.92 3.78 11.18", "Cu 4.44 3.79 11.19", "Cu 0.88 6.23 11.73", "Cu 4.49 6.23 11.77", "Cu 2.69 2.32 12.16", "Cu 4.46 8.82 12.21", "Cu 0.91 8.99 12.26", "Cu -0.89 4.49 12.72", "Cu 2.68 4.69 12.72", "Cu 4.99 2.23 12.93", "Cu 0.39 2.23 12.94", "Cu 6.29 7.37 12.97", "Cu 2.65 7.34 12.97", "Cu 2.68 9.36 14.49", "Cu 6.27 9.37 14.50", "Cu 4.46 4.09 14.53", "Cu 0.91 4.08 14.54", "Cu 2.69 2.27 14.54", "Cu 4.48 7.58 14.58", "Cu 0.90 7.59 14.62", "Cu -0.89 5.80 14.74", "Cu 2.69 5.83 14.80", "Cu -0.89 2.29 14.87", "Cu 4.48 9.40 16.34", "Cu 6.25 7.64 16.40", "Cu 0.90 9.38 16.40", "Cu 0.95 2.24 16.40", "Cu 4.42 2.24 16.41", "Cu 2.69 4.02 16.41", "Cu 2.70 7.66 16.42", "Cu 4.48 5.83 16.46", "Cu 0.89 5.83 16.46", "Cu -0.89 4.06 16.47", "Cu -0.89 2.23 18.18", "Cu 2.70 9.41 18.20", "Cu 6.26 9.40 18.20", "Cu 4.48 7.64 18.20", "Cu 2.69 5.84 18.21", "Cu 0.90 7.63 18.21", "Cu 0.91 4.03 18.21", "Cu 4.46 4.03 18.21", "Cu 2.69 2.23 18.22", "Cu -0.89 5.85 18.24", "Cu -0.88 4.02 19.97", "Cu 2.69 7.64 19.99", "Cu 0.91 5.84 19.99", "Cu 4.47 5.84 19.99", "Cu 4.48 2.24 19.99", "Cu 2.69 4.03 20.00", "Cu 0.90 2.23 20.00", "Cu 0.91 9.41 20.00", "Cu 4.47 9.40 20.01", "Cu -0.89 7.64 20.03", "Cu -0.89 5.81 21.73", "Cu 4.48 4.04 21.74", "Cu 0.90 4.04 21.75", "Cu 2.68 2.22 21.79", "Cu 2.69 5.85 21.79", "Cu 0.96 7.63 21.80", "Cu 4.42 7.63 21.80", "Cu -0.88 9.43 21.80", "Cu -0.88 2.23 21.81", "Cu 2.69 9.41 21.86", "Cu -0.88 7.58 23.34", "Cu 2.69 4.04 23.40", "Cu -0.89 4.07 23.46", "Cu -2.67 2.28 23.59", "Cu 0.90 2.29 23.63", "Cu 2.69 7.60 23.66", "Cu 4.47 5.79 23.67", "Cu 0.92 5.79 23.68", "Cu 0.90 9.44 23.71", "Cu 4.48 9.45 23.71", "Cu 2.73 2.53 25.24", "Cu -0.92 2.50 25.24", "Cu -2.17 7.64 25.27", "Cu 0.39 7.64 25.28", "Cu 2.70 5.18 25.48", "Cu -0.89 5.38 25.49"]}, "run_times": ["search for the boundary's low forms, on the learned potential NEP89 (in LAMMPS) and the learned potential PET-MAD, 2 runs: 772 to 843 s each on 16 vCPUs (AMD EPYC).", "r²SCAN relaxation of the bulk, in our DFT code (1 atoms): 13 s on 16 vCPUs (AMD EPYC).", "r²SCAN relaxation of one form of the boundary, with single points of it and of the perfect crystal, in our DFT code, 3 runs (136 to 144 atoms): 279 to 391 s each on 32 vCPUs (AMD EPYC).", "r²SCAN relaxation of one form of the boundary, with single points of it and of the perfect crystal, in our DFT code, 2 runs (70 to 71 atoms): 246 to 316 s each on 16 vCPUs (AMD EPYC).", "r²SCAN single points of the bicrystal and the perfect crystal, in our DFT code, 2 runs (136 to 140 atoms): 1,495 to 1,683 s each on 32 vCPUs (AMD EPYC).", "search for the weakest cut, on the learned potential PET-MAD (140 atoms): 337 s on 16 vCPUs (AMD EPYC).", "r²SCAN relaxation and single point of the cleaved cell, in our DFT code, 2 runs (140 atoms): 880 to 906 s each on 32 vCPUs (AMD EPYC).", "PBEsol relaxation of the bulk, in our DFT code (1 atoms): 12 s on 16 vCPUs (AMD EPYC).", "PBEsol single points of the bicrystal and the perfect crystal, in our DFT code (140 atoms): 1,043 s on 32 vCPUs (AMD EPYC).", "PBEsol single point of the cleaved cell, in our DFT code (140 atoms): 682 s on 32 vCPUs (AMD EPYC).", "RPBE relaxation of the bulk, in our DFT code (1 atoms): 13 s on 16 vCPUs (AMD EPYC).", "RPBE single points of the bicrystal and the perfect crystal, in our DFT code (140 atoms): 1,216 s on 32 vCPUs (AMD EPYC).", "RPBE single point of the cleaved cell, in our DFT code (140 atoms): 498 s on 32 vCPUs (AMD EPYC).", "r²SCAN single points of the bicrystal and the perfect crystal, in our DFT code (70 atoms): 2,951 s on 16 vCPUs (AMD EPYC)."]}